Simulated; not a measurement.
{"formula": "InAlSnF6", "space_group": "Cm", "property": "Mössbauer parameters", "of": {"nucleus": "119Sn"}, "method": {"name": "r²SCAN+rVV10", "program": "dft", "known_error": "In our tests its isomer shifts missed 27 measured ones by 0.12 mm/s on average, and its splittings were typically a quarter off, and too large for tin(II)."}, "notes": ["The parameters are for atoms at rest. Velocities are for the γ ray of 23.87 keV. The splitting has the sign of eQVzz, for the excited level's tabulated quadrupole moment Q of −132 mb (Stone, IAEA, INDC(NDS)-0833, 2021).", "The isomer shift is against CaSnO₃ or SnO₂, from the density at the nucleus by a straight line that is fitted to the measured shifts of 27 sites. How well it ranks similar crystals hasn't been tested.", "Spin–orbit coupling is left out, which can move the gradients at and beside In and Sn. In our tests it moved some heavy elements' by next to nothing, and Bi's in Bi₂Se₃ by over half.", "The remaining notes are on the crystal's structure and ground state.", "The gap of a halide in r²SCAN+rVV10 is typically 25 to 35% too narrow, by our tests."], "structure": {"cell": {"a": 9.117, "b": 6.019, "c": 4.92, "beta": 90.42}, "sites": [["In", "2a", 0, 0, 0], ["Al", "2a", 0.3351, 0, 0.4335], ["Sn", "2a", 0.6603, 0, 0.5322], ["F", "2a", 0.2013, 0, 0.6907], ["F", "2a", 0.4958, 0, 0.2008], ["F", "4b", 0.2395, 0.2162, 0.2507], ["F", "4b", 0.4477, 0.2078, 0.6101]], "relaxed_in": "r²SCAN+rVV10", "starting_structure": "a calculated one from the Alexandria database"}, "values": {"sites": {"Sn": {"isomer_shift_mm_per_s": 3.87, "quadrupole_splitting_mm_per_s": 1.22, "Vzz_1e21_V_per_m2": -14.7, "asymmetry": 0.03, "Vzz_axis": "towards a neighbouring F"}}}, "ground_state": {"method": "r²SCAN+rVV10", "program": "dft", "energy_above_hull_meV_per_atom": 93, "magnetic_order": "none"}, "notes_on_the_results": {"notes": ["By Löwdin's projections, Sn's valence shell holds 1.74 s and 1.03 p electrons, of which the p orbital along the axis of Vzz holds 0.44 electrons, and the two across it 0.29 each on average. These counts move charge from anions to cations, so they compare only between sites with like neighbours, and to about 0.03 electron. In our tests an imbalance of under 0.2 electron followed the gradient poorly. In a few test crystals an s electron was worth about +3.6 mm/s of shift, and a p electron −0.4.", "The remaining notes are on the crystal's structure and ground state.", "The crystal's relaxation began in space group P1 with 9 atoms in the primitive cell, and ended within 0.03 Å of the higher symmetry of space group Cm."]}, "run_times": {"this_property": ["r²SCAN+rVV10 single point with electric field gradients (9 atoms, 288 k-points): 10 s on 16 vCPUs (AMD EPYC).", "r²SCAN+rVV10 single point (9 atoms, 288 k-points): 16 s on 16 vCPUs (AMD EPYC).", "Together these used 6.9 vCPU-minutes."]}}